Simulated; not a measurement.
{"formula": "Sc4RhGa2Al", "space_group": "R-3m", "property": "optical response and colour of a metal", "method": {"name": "r²SCAN", "program": "dft", "known_error": "In our tests on 21 metals, its reflectance near 633 nm missed the measured one by 4 percentage points in the median, but by 19 to 28 in copper, TiN and AuAl₂, and in an earlier test by 38 in VN."}, "notes": ["The spectrum is that of independent particles, without local fields or spin–orbit coupling. The free electrons' damping isn't calculated, but taken as 0.1 eV. The transitions between bands are smeared by 0.1 eV, and their lifetimes, which would smooth peaks and dips, are left out.", "A reflectance is a flat surface's at normal incidence, and the colour is that of its mirror reflection in daylight. They and ε are means over polarisations. The film is free-standing and has that mean ε, and the sunlight is AM1.5G. The sphere is far smaller than the wavelength, and a value for a range is a mean over photon energy. The dip is the lowest clear local minimum from 390 to 750 nm, and its place is only rough.", "The lowest plasmon is taken as the first energy at which ε₁ rises through zero with an ε₂ under 2, or under 5 if that zero is sharp. The strongest peak of energy loss can lie far higher. Over 8 eV ε₁ often grazes zero, so the plasmon can be many eV wide, and another zero could have counted. Its energy hasn't been tested against measurement."], "values": {"unscreened_plasma_energy_of_free_electrons_eV": 3.48, "polarisation_of_plasmon_and_onset": "none, as they are those of the mean ε", "lowest_plasmon_eV": 13.77, "interband_onset_eV": null, "reflectance_percent": {"450 nm": 45, "550 nm": 49, "633 nm": 50, "650 nm": 50}, "permittivity_at_633_nm": {"ε1": 2.2, "ε2": 18}, "dip_in_reflectance": {"wavelength_nm": 470, "reflectance_percent": 45}, "interband_ε2": {"0.5 eV": 41, "0.75 eV": 37, "1 eV": 32, "1.25 eV": 24, "1.5 eV": 22, "2 eV": 18, "3 eV": 16, "5 eV": 8.9}, "colour_CIELAB": {"L*": 75, "a*": 1, "b*": 3, "C*": 3}, "sunlight_absorbed_by_an_opaque_piece_percent": 46, "daylight_through_a_10_nm_film_percent": 27, "width_of_hyperbolic_range_eV": 0.0, "absorption_of_a_small_sphere_in_water_um2_per_um3": {"400 to 700 nm": 15, "700 to 1350 nm": 6.0}, "mean_interband_ε2_from_800_to_2500_nm": 31}, "structure": {"cell": {"a": 4.704, "c": 22.951}, "sites": [["Sc", "6c", 0, 0, 0.1203], ["Sc", "6c", 0, 0, 0.3717], ["Rh", "3a", 0, 0, 0], ["Ga", "6c", 0, 0, 0.2484], ["Al", "3b", 0, 0, 0.5]], "relaxed_in": "r²SCAN", "starting_structure": "a calculated one from the Alexandria database"}, "ground_state": {"method": "r²SCAN", "program": "dft", "energy_above_hull_meV_per_atom": 96, "magnetic_order": "none"}, "notes_on_the_results": {"notes": ["The free electrons' plasma energy is 3.48 eV (3.4 across c and 3.6 along c). The mean ε₁ first rises through zero at 0.95 eV, but with an ε₂ of 33 that is too damped to count as a plasmon. The lowest zero that is sharp, or has little loss, is the plasmon at 13.77 eV.", "The mean ε₂ of the transitions between bands is already over 1 at 0.3 eV, the lowest energy that is looked at, so no onset is given. A clear window, in which it stays under 1 just above the plasmon, is looked for only where the plasmon lies under 5 eV.", "At 633 nm, by axis, ε is 3.5 + 17i across c and −0.44 + 20i along c. Depending on the polarisation, it reflects 48% across c and 54% along c, a contrast of 6 points.", "The absorption of a small sphere of it in water has no strong, clear peak between 0.5 and 5 eV, but rises to 60 μm² per μm³ by 5 eV. The sphere's plasmon needs ε₁ near −3.5 and a small ε₂.", "From 1.82 eV to 2.30 eV, ε₁ is negative for one polarisation and positive for another, and that is the widest of several such stretches. But to count as hyperbolic it has to be larger in size than ε₂ in both, and no such range is 0.05 eV wide. Within that stretch it comes nearest at 2.12 eV, where ε is 3.0 + 17i across c and −1.1 + 17i along c."]}, "run_times": {"this_property": ["r²SCAN single point with independent-particle optics (8 atoms, 500 k-points, 115 bands, k·p interpolation between the k-points): 46 s on 4 vCPUs (AMD EPYC)."]}}